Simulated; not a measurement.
{"formula": "Ag2InAlSe4", "space_group": "I-4", "property": "point defect", "of": {"defect": "In on Al's site"}, "method": {"name": "r²SCAN+rVV10 supercell at one k-point, searched from several starting structures in PBEsol, corrected for its size, and set against HSE06's band edges", "program": "VASP 6.6.1, with our DFT code for the band edges and the permittivity, and pydefect 0.10.1 for the correction", "known_error": "This sort of defect wasn't checked systematically, but donors' levels deeper than 0.1 eV were 0.4 eV from measured ones on average, and anion vacancies' 0.6 eV; formation energies were 0.5 eV off for Schottky and Frenkel pairs, nearly all in halides, and a like calculation of neutral oxygen vacancies was 0.8 eV off."}, "notes": ["Charges from +2 to −2 were calculated, in a supercell of 48 atoms whose images lie 11.1 Å apart. There, at one mean-value k-point, away from Γ, VASP relaxed eleven defect structures with PBEsol, and then, with r²SCAN+rVV10, the best at each charge that the defect held. A relaxation stops, often at its first step in the second functional, once it is predicted to gain under 4 meV more in the first or 8 meV in the second, and that gain is counted. One that runs out of steps may have up to 50 meV left. The size correction (after Kumagai and Oba) uses a static permittivity of 9.6 to 9.7 by axis.", "The remaining notes are on the crystal's structure and ground state.", "r²SCAN+rVV10 puts Cu's and Ag's filled d levels too high, so such a compound's gap is typically 0.6 to 1.1 eV too narrow, and can close."], "caution": "Some of these results are doubtful; see the notes after them.", "values": {"host_band_gap_eV": 1.61, "stable_charges": [0], "transition_levels": [], "formation_energy_with_fermi_level_at_valence_band_top_eV": {"+1": 0.31, "0": 0.09}, "formation_energy_with_fermi_level_in_mid_gap_eV": 0.09, "growth_for_these_energies": {"favours_the_defect": "most", "chemical_potentials_from_elements_at_0_K_eV": {"In": -0.78, "Al": -1.64}, "in_equilibrium_with": ["solid AgInSe₂ from the Materials Project"]}}, "structure": {"cell": {"a": 6.051, "c": 11.316}, "sites": [["Ag", "2a", 0, 0, 0], ["Ag", "2c", 0, 0.5, 0.25], ["In", "2b", 0, 0, 0.5], ["Al", "2d", 0, 0.5, 0.75], ["Se", "8g", 0.2292, 0.2652, 0.632]], "relaxed_in": "r²SCAN+rVV10", "starting_structure": "a calculated one from the Materials Project"}, "ground_state": {"method": "r²SCAN+rVV10", "program": "our DFT code", "energy_above_hull_meV_per_atom": 1, "magnetic_order": "none"}, "notes_on_the_results": {"notes": ["Aligned by the mean electrostatic potential, HSE06's valence-band top lies 0.38 eV below r²SCAN+rVV10's, and its conduction-band bottom 0.21 eV above r²SCAN+rVV10's, whose gap is 1.01 eV with the supercell's settings. Unless it is said below, a deep level stays put while those edges move, so its depth changes by that edge's shift.", "The defect is neutral at every Fermi level, with no level in the gap. No positive state was found to be stable in the gap (though the crossing (+1/0) lies only 0.22 eV inside the valence band).", "At a charge of 0, it has 4 Se at 2.58 Å, where Al had 4 Se at 2.39 Å.", "At a charge of +1, where it isn't stable, the last carriers may be the band's own, which only so small a cell holds near the defect. An electron that might trap itself beside it wasn't sought. Only the nearest neighbours are listed, so longer bonds may be left out."]}, "run_times": {"this_property": ["Our DFT code, r²SCAN single point, 2 runs (8 atoms): 12 s (200 k-points) and 14 s (4×4×4 k-mesh) on 4 vCPUs.", "Our DFT code, r²SCAN single point with band energies, 3 runs (8 atoms): from 7 s (5×5×5 k-mesh, bands at 4 k-points) to 13 s (4×4×4 k-mesh, bands at 3 k-points) on 4 vCPUs, summing to 31 s.", "Our DFT code, HSE06 single point with band energies (8 atoms, 75 k-points, bands at 2 k-points): 43 s on 16 vCPUs (AMD EPYC).", "Our DFT code, r²SCAN DFPT Γ-point phonons, permittivity and Born charges with their ground state (8 atoms, 5×5×5 k-mesh, 8×8×8 k-mesh for the density and further k-points of its own for the field's response): 3.4 min on 4 vCPUs (AMD EPYC).", "pydefect, finite-size charge corrections, 11 runs: 1 to 2 s each on 4 vCPUs, summing to 21 s.", "Its runs, timed or not, include those on the perfect crystal, and any on an element, but not those behind its hull of competing phases."]}}